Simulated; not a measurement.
{"formula": "BP", "space_group": "F-43m", "property": "a dopant's or impurity's charge states, levels and formation energy", "of": {"defect": "interstitial Cl"}, "series": ["Guests between the atoms in BP (F-43m)", "Cl between the atoms in different crystals"], "results": {"r²SCAN": {"method": {"name": "r²SCAN supercell at one k-point, searched from several starting structures in PBEsol, corrected for its size, and set against HSE06's band edges, with the energies of the states that are stable or nearly so from a larger supercell of 128 atoms at four k-points", "program": "VASP 6.6.1 for the supercells and the alignment of the band edges, and our DFT code for the host's permittivities, gap in HSE06 and competing phases, with our own scripts for the search, the relaxations and the size correction", "known_error": "As it's run here, against 10 measured levels of interstitials (all in Si or Ge), this method was 0.08 eV off on average, or 7% of the gap (18% at worst), where guessing mid-gap is 27% off. Any that it didn't find in the gap (2) count as at its edge. That passed our mark. The tests of the method as it's run here weren't blind: the calculation, and our rules for which values count, were refined after results on those cases had been seen, though nothing was fitted to them. Formation energies were checked only for 8 interstitial 3d metals in Si, and were 0.43 eV (16%) from measured ones on average, and mostly too low.", "formation_energies": "They are VASP's, all raised by 0.02 eV, which is our DFT code's difference from it on single points at a charge of +1, each with its own elements. That is because VASP's PAW files here are lighter."}, "values": {"host_band_gap_in_HSE06_eV": 1.96, "stable_charges": [1, 0], "transition_levels": [{"charges": "+1/0", "above_valence_band_eV": 1.37, "below_conduction_band_eV": 0.59}], "formation_energy_with_fermi_level_at_valence_band_top_eV": {"+1": 7.83, "0": 9.21, "-1": 11.23}, "formation_energy_with_fermi_level_in_mid_gap_eV": 8.81, "growth_for_these_energies": {"favours_the_defect": "most", "chemical_potentials_from_elements_at_0_K_eV": {"Cl": -1.2}, "in_equilibrium_with": ["Cl₂ gas at 1000 K and 1 bar"]}, "unpaired_electrons": {"+1": 0, "0": 1}}, "bader_charges": {"method": "Bader's partition of r²SCAN's density in our DFT code, on VASP's structures and spins, in units of e. They are usually much smaller than formal charges.", "by_the_cell's_charge": {"+1": {"guest": -0.93, "nearest_neighbours": [{"element": "B", "count": 1, "mean_charge": 0.81, "in_the_perfect_crystal": 0.67}, {"element": "P", "count": 1, "mean_charge": -0.29, "in_the_perfect_crystal": -0.67}]}, "0": {"guest": -0.88, "nearest_neighbours": [{"element": "B", "count": 1, "mean_charge": 0.87, "in_the_perfect_crystal": 0.67}, {"element": "P", "count": 1, "mean_charge": -0.28, "in_the_perfect_crystal": -0.67}]}}}, "second_code": {"method": "Our DFT code repeated the stable states in r²SCAN as single points on VASP's structures and spins, with its own PAW files and its own energies of the elements. It then searched each for a lower electronic state, with the spin free and the atoms held. The structures, the band edges, any change in a larger supercell and any hydrogen-like estimate are taken from the first calculation, so those aren't checked.", "levels_above_valence_band": {"(+1/0)": {"VASP_eV": 1.37, "dft_eV": 1.37, "difference_as_percent_of_the_gap": -0.1}}, "formation_energy_from_the_elements_in_mid_gap": {"VASP_eV": 7.6, "dft_eV": 7.61, "difference_as_percent": 0.2}, "search_by_charge": {"+1": "It found no state more than 0.05 eV lower.", "0": "It found no state more than 0.05 eV lower."}}, "g0w0": {"method": "Our DFT code ran G₀W₀ from r²SCAN, without spin–orbit coupling, on the host's own cell, with a k-mesh of 5×5×5, and on the defect's closed shells, with the supercell's 54 sites and one k-point. A closed shell's quasiparticle gives the level with the atoms held, and our own code corrects that for the cell's size, taking its charge as a point. VASP's energy of the relaxation that follows is added where an electron leaves, and subtracted where one arrives. A level that takes several electrons at once is the mean of its steps. These levels weren't converged in the cell's size or checked against measurements, and a d or f level can depend strongly on the functional from which G₀W₀ starts.", "host's_gap_eV": 2.15, "levels": {"(+1/0)": {"r²SCAN's_level_as_percent_of_HSE06's_gap": 70, "G₀W₀'s_level_above_its_valence_band_eV": 1.52, "as_percent_of_its_gap": 70, "steps": [{"from_charge": 1, "to_charge": 0, "G₀W₀'s_level_with_the_atoms_held_eV": 2.18, "r²SCAN's_relaxation_energy_eV": 0.28, "change_in_a_larger_supercell_eV": -0.37}]}}}}, "HSE06": {"method": {"name": "HSE06 supercell at one k-point, with the atoms relaxed from where r²SCAN left them after a search in PBEsol, and corrected for its size, with r²SCAN's changes of energy in a larger supercell of 128 atoms at four k-points", "program": "Our DFT code, after the semilocal runs in VASP 6.6.1, with our own scripts for the search, the relaxations and the size correction", "known_error": "As it's run here, against 9 measured levels of interstitials (all in Si or Ge), this method was 0.13 eV off on average, or 12% of the gap (28% at worst), where guessing mid-gap is 26% off. Any that it didn't find in the gap (2) count as at its edge. That missed our pass mark, since it lacked over a fifth of the levels. It gave no value for 1 more. The tests of the method as it's run here weren't blind: the calculation, and our rules for which values count, were refined after results on those cases had been seen, though nothing was fitted to them."}, "values": {"host_band_gap_eV": 1.96, "stable_charges": [1, 0, -1], "transition_levels": [{"charges": "+1/0", "above_valence_band_eV": 1.39, "below_conduction_band_eV": 0.58}, {"charges": "0/-1", "above_valence_band_eV": 1.89, "below_conduction_band_eV": 0.07}]}}, "DD-RSH-CAM": {"method": {"name": "DD-RSH-CAM supercell at one k-point, with the atoms relaxed from where r²SCAN left them after a search in PBEsol, and corrected for its size, with r²SCAN's changes of energy in a larger supercell of 128 atoms at four k-points", "program": "Our DFT code, after the semilocal runs in VASP 6.6.1, with our own scripts for the search, the relaxations and the size correction", "known_error": "As it's run here, against 9 measured levels of interstitials (all in Si or Ge), this method was 0.23 eV off on average, or 20% of the gap (54% at worst), and mostly too high, where guessing mid-gap is 26% off. Any that it didn't find in the gap (2) count as at its edge. That missed our pass mark, since it lacked over a fifth of the levels. It gave no value for 1 more. The tests of the method as it's run here weren't blind: the calculation, and our rules for which values count, were refined after results on those cases had been seen, though nothing was fitted to them."}, "values": {"host_band_gap_eV": 1.95, "stable_charges": [1, 0, -1], "transition_levels": [{"charges": "+1/0", "above_valence_band_eV": 1.38, "below_conduction_band_eV": 0.57}, {"charges": "0/-1", "above_valence_band_eV": 1.9, "below_conduction_band_eV": 0.06}]}}}, "agreement": "The functionals r²SCAN, HSE06 and DD-RSH-CAM agree that this defect can turn positive (a donor level), but not on whether it can also turn negative (an acceptor level): in r²SCAN it is stable at a charge of +1 and 0; in HSE06 and DD-RSH-CAM at +1, 0 and −1. A level counts here however deep it is, and needn't dope the crystal. Of the levels that can be compared, (+1/0) differs most: r²SCAN, HSE06 and DD-RSH-CAM put it 70%, 71% and 71% of the way up their gaps, and differ by 1% of the gap. These results aren't independent: the hybrids start from r²SCAN's structures and spins, or from each other's, and try no other charge, and r²SCAN takes HSE06's band edges.", "formation_energy_from_the_elements_in_mid_gap": {"about": "The guest comes from its element at 0 K, and any atom that it replaces returns to its own, so no compound limits their chemical potentials. The Fermi level is in the middle of HSE06's gap, and each method has its own lowest charge there. The elements have r²SCAN's structures and magnetic orders in each method, but for weak moments and moves worth under 0.05 eV, and any change that r²SCAN found in a larger supercell is added in each. Unless it's noted otherwise, the r²SCAN and rev-vdW-DF2 values are VASP's, shifted by our DFT code's difference from it on single points in r²SCAN. The HSE06 value comes from the same code and supercells as its levels, with no dispersion forces. The rev-vdW-DF2 value comes from single points in VASP on r²SCAN's structures and spins, at each charge within 0.5 eV of the lowest in r²SCAN. HSE06's and rev-vdW-DF2's formation energies haven't been checked against measurements.", "r²SCAN": {"program": "VASP, shifted towards our DFT code", "charge": 1, "energy_eV": 7.61}, "HSE06": {"program": "our DFT code", "charge": 1, "energy_eV": 7.61, "by_charge_with_fermi_level_at_valence_band_top_eV": {"+1": 6.63, "0": 8.01, "−1": 9.91}}, "rev-vdW-DF2": {"program": "VASP, shifted towards our DFT code", "charge": 1, "energy_eV": 7.19}, "agreement": {"on_the_sign": "they agree", "spread_eV": 0.42, "spread_as_percent_of_the_mean_size": 6}}, "explaining_quantities": {"about": "These are for the first supercell, and the charges that came out stable, except those whose energy is only an estimate. Each functional relaxes from the last one's structure, and stops once it's predicted to gain under 8 meV more (16 in r²SCAN, after its first step), so distances may be a few hundredths of an Å off its own minimum, or still the last one's. One k-point can split bonds that should be equal, by as much as 6% for a soft centre in a narrow gap, and so a splitting of that size doesn't show a real distortion. A guest's move off its site may be false too. Orbitals are Kohn–Sham ones at the supercell's one k-point, which misses the band edges, and count from that functional's own valence-band top with no correction for the cell's charge, so they aren't transition levels. The nearest atoms needn't all be bonded.", "host_band_edges_on_r²SCAN's_structure_with_the_mean_potentials_aligned": {"r²SCAN": {"valence_band_top_eV": 0.0, "conduction_band_bottom_eV": 1.44}, "HSE06": {"valence_band_top_eV": -0.38, "conduction_band_bottom_eV": 1.58}}, "host_static_permittivity_in_r²SCAN_principal_values": [8.8, 8.8, 8.8], "r²SCAN": {"moments_and_shares": "within VASP's atomic spheres", "by_charge": {"+1": {"nearest_atoms_Å": {"B": [1.71, 2.51], "P": [1.96, 2.25]}, "largest_move_of_a_host_atom_Å": 0.73, "the_cell's_moment_μB": 0, "highest_filled_orbital": {"eV": -0.45, "percent_on_the_guest": 1}, "lowest_empty_orbital": {"eV": 1.88, "percent_on_the_guest": 6}}, "0": {"nearest_atoms_Å": {"B": [1.7, 2.5], "P": [2.03, 2.3]}, "largest_move_of_a_host_atom_Å": 0.91, "the_cell's_moment_μB": 1, "moment_on_the_guest_μB": 0.04, "highest_filled_orbital": {"eV": 1.3, "percent_on_the_guest": 10}, "lowest_empty_orbital": {"eV": 2.04, "percent_on_the_guest": 6}}}}, "HSE06": {"moments_and_shares": "Hirshfeld's and Voronoi's, in our DFT code", "by_charge": {"+1": {"nearest_atoms_Å": {"B": [1.71, 2.51], "P": [1.98, 2.26]}, "largest_move_of_a_host_atom_Å": 0.75, "the_cell's_moment_μB": 0, "highest_filled_orbital": {"eV": -0.53, "percent_on_the_guest": 1}, "lowest_empty_orbital": {"eV": 2.43, "percent_on_the_guest": 4}}, "0": {"nearest_atoms_Å": {"B": [1.71, 2.49], "P": [2.05, 2.31]}, "largest_move_of_a_host_atom_Å": 0.93, "the_cell's_moment_μB": 1, "moment_on_the_guest_μB": 0.06, "highest_filled_orbital": {"eV": 1.46, "percent_on_the_guest": 6}, "lowest_empty_orbital": {"eV": 2.54, "percent_on_the_guest": 4}}, "-1": {"nearest_atoms_Å": {"B": [1.76, 2.58], "P": [2.2, 2.34]}, "largest_move_of_a_host_atom_Å": 0.92, "the_cell's_moment_μB": 0, "highest_filled_orbital": {"eV": 0.45, "percent_on_the_guest": 8}, "lowest_empty_orbital": {"eV": 2.67, "percent_on_the_guest": 0}}}}, "DD-RSH-CAM": {"moments_and_shares": "Hirshfeld's and Voronoi's, in our DFT code", "by_charge": {"+1": {"nearest_atoms_Å": {"B": [1.71, 2.51], "P": [1.98, 2.26]}, "largest_move_of_a_host_atom_Å": 0.75, "the_cell's_moment_μB": 0, "highest_filled_orbital": {"eV": -0.52, "percent_on_the_guest": 1}, "lowest_empty_orbital": {"eV": 2.45, "percent_on_the_guest": 3}}, "0": {"nearest_atoms_Å": {"B": [1.71, 2.49], "P": [2.04, 2.3]}, "largest_move_of_a_host_atom_Å": 0.92, "the_cell's_moment_μB": 1, "moment_on_the_guest_μB": 0.06, "highest_filled_orbital": {"eV": 1.43, "percent_on_the_guest": 6}, "lowest_empty_orbital": {"eV": 2.54, "percent_on_the_guest": 4}}, "-1": {"nearest_atoms_Å": {"B": [1.76, 2.58], "P": [2.19, 2.35]}, "largest_move_of_a_host_atom_Å": 0.92, "the_cell's_moment_μB": 0, "highest_filled_orbital": {"eV": 0.4, "percent_on_the_guest": 8}, "lowest_empty_orbital": {"eV": 2.66, "percent_on_the_guest": 0}}}}}, "structure": {"host": {"relaxed_in": "r²SCAN", "relaxed_by": "our DFT code", "cell": {"a": 4.536}, "sites": [["B", "4a", 0, 0, 0], ["P", "4c", 0.25, 0.25, 0.25]], "starting_structure": "a measured one from the Crystallography Open Database"}, "defect_in_r²SCAN": {"supercell_vectors_Å": [[-6.804, 0.0, 6.804], [0.0, 6.804, 6.804], [-6.804, 6.804, 0.0]], "the_16_nearest_atoms_from_the_guest_by_charge_Å": {"+1": [["B", -0.56, -0.58, -1.5], ["P", 1.39, 1.36, 0.27], ["P", -1.58, -1.6, -0.05], ["B", -0.16, 2.19, 1.22], ["B", 2.21, -0.18, 1.22], ["P", -1.33, 0.91, 2.23], ["P", 0.92, -1.35, 2.23], ["B", -2.52, -0.26, 1.11], ["B", -0.24, -2.54, 1.11], ["P", -1.42, 0.88, -2.36], ["P", 0.9, -1.44, -2.35], ["B", 2.1, 2.07, -1.26], ["B", -2.47, 2.01, -1.13], ["B", -0.21, -0.23, 3.38], ["B", 2.03, -2.49, -1.13], ["P", -1.32, 3.17, -0.02]], "0": [["B", -0.63, -0.64, -1.45], ["P", 1.39, 1.39, 0.48], ["P", -1.62, -1.63, -0.02], ["B", -0.25, 2.11, 1.31], ["B", 2.12, -0.26, 1.31], ["P", -1.41, 0.84, 2.29], ["P", 0.85, -1.41, 2.29], ["B", -2.57, -0.32, 1.15], ["B", -0.31, -2.58, 1.15], ["P", -1.49, 0.82, -2.31], ["P", 0.83, -1.49, -2.31], ["B", 2.02, 2.01, -1.17], ["B", -2.53, 1.95, -1.07], ["B", 1.96, -2.54, -1.07], ["P", -1.39, 3.1, 0.05], ["P", 3.11, -1.39, 0.05]]}}}, "notes": {"on all the methods": ["Charges from +1 to −1 were calculated, in a supercell of 54 atoms whose images lie 9.6 Å apart. There, at one mean-value k-point, away from Γ, VASP relaxed 50 defect structures with PBEsol, and then, with r²SCAN, the best at each charge that the defect held. A relaxation stops, often at its first step in the second functional, once it is predicted to gain under 4 meV more in the first or 8 meV in the second (16 after its first step), and that gain is counted. One that runs out of steps may have up to 50 meV left. The size correction (after Kumagai and Oba) uses a static permittivity of 8.8. Of the structures in PBEsol, 36 began from random places, at charges of +1, 0 and −1. Where PBEsol left other forms near the best there, the lowest few were relaxed in r²SCAN too. Last, three in PBEsol began from the best structure of a nearby charge. That stage found no clearly lower state that is counted. Since the first supercell's size can decide between close structures, five more of them, at charges of +1 and 0, were relaxed in r²SCAN in a larger one too. No clearly lower state came of that.", "Only its likeliest places and some random ones were calculated, so a lower one may have been missed.", "A guest that takes a host atom's site, and leaves that atom between the others, can count as this defect too, but the search often misses such forms. The values aren't compared with those of the two as separate defects, which may cost less.", "At a charge of −1 the larger supercell changed the energy by far more than is usual, so the two cells may have relaxed to different structures, and the energies and levels there are less sure.", "Only the nearest neighbours are listed, so longer bonds may be left out.", "Every value leaves out spin–orbit coupling, which in r²SCAN hardly changes the host's gap.", "The host was relaxed with its symmetry kept. On a coarser k-mesh that both codes took, VASP's gap with the supercell's PAW files differs from our DFT code's in HSE06 by −0.009 eV (−0.5%), and in DD-RSH-CAM by +0.012 eV (+0.6%).", "DD-RSH-CAM's share of exact exchange comes from the electronic permittivity in r²SCAN, and wasn't made self-consistent. Fitted to the screening in the random-phase approximation on r²SCAN's bands, its inverse range is 1.42 Å⁻¹.", "The search can still miss a lower structure. In 91 settled defects of a random sample, twelve further random starting structures at each charge that they held lowered the least energy at some Fermi level by over 0.1 eV in 11, in r²SCAN's first supercell. The median of those falls was 0.4 eV (17% of the gap), and the largest 1.9 eV. Counting unstable charges too, 27 of 424 states fell by over 0.1 eV. This record's values include no such further random structures.", "To scale any error here, 0.1 eV is 5.1% of this crystal's gap in HSE06. The tests and other runs of ours that the methods' notes cite mostly used earlier builds of the programs."], "on r²SCAN": ["Aligned by the mean electrostatic potential, HSE06's valence-band top lies 0.38 eV below r²SCAN's, and its conduction-band bottom 0.14 eV above r²SCAN's, whose gap is 1.44 eV with the supercell's settings. Unless it is said below, a deep level stays put while those edges move, so its depth changes by that edge's shift.", "With r²SCAN, VASP also relaxed the states that are stable or nearly so in a larger supercell, of 128 atoms whose images lie 12.8 Å apart, and corrected them likewise. That changed their energies by +0.22 eV at +1, −0.16 eV at 0 and +0.76 eV at −1. In that cell they and the perfect crystal were last relaxed with four k-points in place of one, which by itself changed their energies by up to 0.35 eV. The results include those changes, while the structures are the first cell's. Any other charge takes the change of the nearest one that was repeated. Counting from the valence-band top, the first cell alone gave (+1/−1) at 1.43 eV. A still larger cell might move (+1/0) and the formation energy by up to as much again, either way.", "No negative state was found to be stable in the gap (though the crossing (0/−1) lies only 0.07 eV inside the conduction band).", "At a charge of 0, with one unpaired electron and 70% of the atoms' spin on one P and five B, it has 1 B at 1.70 Å and 1 P at 2.03 Å, and one P atom has moved 0.9 Å away from it, and two P have formed a bond of 2.43 Å. At a charge of +1, it has 1 B at 1.71 Å and 1 P at 1.96 Å, and one P atom has moved 0.7 Å away from it, and two P have formed a bond of 2.53 Å.", "At a charge of −1 it or the atoms near it can rearrange, but the best such structure that was found misses being stable by 0.07 eV where it comes nearest: it has 1 B at 1.76 Å, and one P atom has moved 0.9 Å away from it, and two P have formed a bond of 2.31 Å.", "From its element at 0 K, whatever else that would form, it costs 1.20 eV less.", "Cl₂ is taken as no richer than at 1000 K and 1 bar, and all else is at 0 K.", "The chemical potentials rest on energies at 0 K in r²SCAN, by our DFT code, of the elements, the host and any competing phases, each relaxed within its symmetry and searched for lower magnetic states in small cells. Those phases were picked from lists of known and predicted crystals by earlier calculations and learned potentials' estimates, so one may have been missed. Unmeasured cells that seem to be only the host with a little of the guest weren't counted."], "on HSE06": ["Our DFT code then relaxed the perfect cell and four of the defect's structures in HSE06, on the same lattice. The perfect cell's atoms hardly moved. The valence-band top is the perfect cell's highest level, moved by HSE06's step from its k-point to the true top, and the gap of 2.0 eV is HSE06's by our DFT code.", "At each structure's end our DFT code searched for a lower electronic state, with the net spin free. The atoms were held in that search, so it can miss a state that is lower only once they have moved. For the states that count it found none more than 0.03 eV lower.", "With r²SCAN, VASP also relaxed the states that are stable or nearly so in a larger supercell, of 128 atoms whose images lie 12.8 Å apart, and corrected them likewise. That changed their energies by +0.22 eV at +1, −0.16 eV at 0 and +0.76 eV at −1. In that cell they and the perfect crystal were last relaxed with four k-points in place of one, which by itself changed their energies by up to 0.35 eV. HSE06 wasn't run in that cell, and its energies at those charges are given the same changes. A still larger cell might move a level by up to as much again, either way. Any other charge takes the change of the nearest one that was repeated.", "As the Fermi level rises through the gap, the defect's charge goes from +1 to 0, then −1. (+1/0) lies 1.39 eV above the valence-band top and 0.58 eV below the conduction-band bottom. (0/−1) lies 1.89 eV above the valence-band top and 0.07 eV below the conduction-band bottom.", "Counting from the valence-band top, the study from r²SCAN's energies, in the same gap, has (+1/0) at 1.37 eV.", "At a charge of −1, it has 1 B at 1.76 Å, and one P atom has moved 0.9 Å away from it, and two P have formed a bond of 2.31 Å. At a charge of 0, with one unpaired electron, it has 1 B at 1.71 Å and 1 P at 2.05 Å, and one P atom has moved 0.9 Å away from it, and two P have formed a bond of 2.44 Å. At a charge of +1, it has 1 B at 1.71 Å and 1 P at 1.98 Å, and one P atom has moved 0.7 Å away from it, and two P have formed a bond of 2.53 Å.", "The defect's own relaxation in HSE06 gained 0.01 eV at +1, 0.01 eV at 0 and 0.00 eV at −1.", "The level (0/−1) lies so near the conduction-band bottom that the charge −1 may not be stable."], "on DD-RSH-CAM": ["Our DFT code then relaxed the perfect cell and four of the defect's structures in DD-RSH-CAM, on the same lattice. The perfect cell's atoms hardly moved. The valence-band top is the perfect cell's highest level, moved by DD-RSH-CAM's step from its k-point to the true top, and the gap of 2.0 eV is DD-RSH-CAM's by our DFT code. DD-RSH-CAM's share of exact exchange falls from 100% at short range to 11% at long range, which is the inverse of the crystal's electronic permittivity, and is half way between at 0.3 Å.", "At each structure's end our DFT code searched for a lower electronic state, with the net spin free. The atoms were held in that search, so it can miss a state that is lower only once they have moved. For the states that count it found none more than 0.03 eV lower.", "With r²SCAN, VASP also relaxed the states that are stable or nearly so in a larger supercell, of 128 atoms whose images lie 12.8 Å apart, and corrected them likewise. That changed their energies by +0.22 eV at +1, −0.16 eV at 0 and +0.76 eV at −1. In that cell they and the perfect crystal were last relaxed with four k-points in place of one, which by itself changed their energies by up to 0.35 eV. DD-RSH-CAM wasn't run in that cell, and its energies at those charges are given the same changes. A still larger cell might move a level by up to as much again, either way. Any other charge takes the change of the nearest one that was repeated.", "As the Fermi level rises through the gap, the defect's charge goes from +1 to 0, then −1. (+1/0) lies 1.38 eV above the valence-band top and 0.57 eV below the conduction-band bottom. (0/−1) lies 1.90 eV above the valence-band top and 0.06 eV below the conduction-band bottom.", "Counting from the valence-band top, the study from r²SCAN's energies, in HSE06's gap of 2.0 eV, has (+1/0) at 1.37 eV. That puts (+1/0) 0.59 eV below HSE06's conduction-band bottom.", "At a charge of −1, it has 1 B at 1.76 Å, and one P atom has moved 0.9 Å away from it, and two P have formed a bond of 2.30 Å. At a charge of 0, with one unpaired electron, it has 1 B at 1.71 Å and 1 P at 2.04 Å, and one P atom has moved 0.9 Å away from it, and two P have formed a bond of 2.44 Å. At a charge of +1, it has 1 B at 1.71 Å and 1 P at 1.98 Å, and one P atom has moved 0.7 Å away from it, and two P have formed a bond of 2.53 Å.", "The defect's own relaxation in DD-RSH-CAM gained 0.01 eV at +1, 0.01 eV at 0 and 0.01 eV at −1.", "The level (0/−1) lies so near the conduction-band bottom that the charge −1 may not be stable."]}, "run_times": ["HSE06 single point, with a search for lower states, in our DFT code (54 atoms): 9 s on one H200.", "HSE06 relaxation, with a search for lower states, in our DFT code (54 atoms): 8 s on one H200.", "HSE06 band edges of the host in our DFT code (2 atoms): 10 s on 16 vCPUs (Intel Xeon).", "HSE06 relaxation, with a search for lower states, in our DFT code, 4 runs (55 atoms): 95 to 128 s each on 8 vCPUs (AMD EPYC, Intel Xeon).", "DD-RSH-CAM single point, with a search for lower states, in our DFT code (54 atoms): 14 s on one H200.", "DD-RSH-CAM relaxation, with a search for lower states, in our DFT code (54 atoms): 11 s on one H200.", "DD-RSH-CAM band edges of the host in our DFT code (2 atoms): 12 s on 16 vCPUs (Intel Xeon).", "DD-RSH-CAM relaxation, with a search for lower states, in our DFT code, 4 runs (55 atoms): 70 to 260 s each on 8 vCPUs (AMD EPYC).", "HSE06 single point of a reference in our DFT code (2 atoms): 5 s on 8 vCPUs (AMD EPYC).", "r²SCAN single point, with a search for lower states, in our DFT code, 3 runs (54 to 55 atoms): 19 to 56 s each on 8 vCPUs (AMD EPYC).", "r²SCAN single point of a reference in our DFT code (2 atoms): 4 s on 8 vCPUs (AMD EPYC).", "G₀W₀ of the host in our DFT code (2 atoms): 10 s on 16 vCPUs (AMD EPYC).", "G₀W₀ of a doped supercell in our DFT code (55 atoms): 36 s on 16 vCPUs (AMD EPYC)."]}